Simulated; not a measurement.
{"formula": "BaSr2Sc2O6", "space_group": "I4/mmm", "property": "Seebeck coefficient against doping and temperature", "of": {"carriers": "holes"}, "method": {"name": "Boltzmann equation at a constant relaxation time, on HSE06's bands with spin–orbit coupling, as our own script fitted them to its levels and r²SCAN's", "program": "The DFT code and BoltzTraP2 26.3.1", "known_error": "In our only tests with gaps over 1 eV in r²SCAN, on three oxides and TiCoSb, whose gaps reach 2.2 eV, it fell short of all 14 measured coefficients, typically by a third. Our checks add no k-points between the lines that a note describes, so a value can occasionally be off by several times what they show, above all where many bands cross near an edge, as in a supercell."}, "notes": ["Each mass is that of one parabolic band with as many holes and the same conductivity or Seebeck coefficient.", "While one sign of carrier conducts, the coefficient depends on how the relaxation time changes with energy, and not on its length. The second set of values has scattering in proportion to the density of states, which in doped crystals missed measurements by more, nearly always falling short, and sometimes had the wrong sign.", "Doping only moves the Fermi level in the static crystal's bands, which is crude at 10²¹ per cm³. Phonon drag and polarons are left out, and whether the crystal can be so doped or so heated isn't calculated.", "The remaining notes are on the crystal's structure and ground state.", "The gap in r²SCAN is typically 20 to 30% too narrow, by our tests."], "caution": "Some of these results are doubtful; see the notes after them.", "values": {"net_doping_per_cm3": [1e+18, 1e+19, 1e+20, 1e+21], "seebeck_coefficient_microvolt_per_K": {"300 K": [584, 386, 197, 71], "600 K": [686, 488, 294, 126], "900 K": [744, 546, 350, 168]}, "seebeck_coefficient_with_scattering_by_density_of_states_microvolt_per_K": {"300 K": [542, 343, 143, 47], "600 K": [624, 426, 232, 87], "900 K": [683, 485, 290, 120]}, "seebeck_coefficient_by_axis_microvolt_per_K": {"a": {"300 K": [584, 386, 197, 71], "600 K": [686, 488, 294, 126], "900 K": [744, 546, 349, 168]}, "c": {"300 K": [null, null, null, null], "600 K": [null, null, null, null], "900 K": [null, null, null, null]}}, "conductivity_over_relaxation_time_1e18_per_ohm_m_s": {"300 K": [0.019, 0.19, 1.9, 14], "600 K": [0.016, 0.16, 1.5, 13], "900 K": [0.014, 0.14, 1.4, 13]}, "conductivity_over_relaxation_time_by_axis_1e18_per_ohm_m_s": {"a": {"300 K": [0.029, 0.29, 2.8, 21], "600 K": [0.024, 0.24, 2.3, 20], "900 K": [0.021, 0.21, 2.1, 19]}, "c": {"300 K": [null, null, null, null], "600 K": [null, null, null, null], "900 K": [null, null, null, null]}}, "fermi_level_below_the_valence_band_top_eV": {"300 K": [-0.12, -0.06, 0.01, 0.13], "600 K": [-0.29, -0.17, -0.05, 0.12], "900 K": [-0.49, -0.31, -0.13, 0.09]}, "conductivity_mass_in_electron_masses": {"300 K": [1.4, 1.5, 1.5, 2.1], "600 K": [1.8, 1.8, 1.8, 2.1], "900 K": [2.0, 2.0, 2.0, 2.2]}, "seebeck_mass_in_electron_masses": {"300 K": [2.0, 2.0, 2.0, 2.4], "600 K": [2.2, 2.2, 2.2, 2.4], "900 K": [2.3, 2.3, 2.3, 2.4]}, "highest_power_factor_over_relaxation_time_1e10_W_per_m_K2_s": {"300 K": 8.0, "600 K": 22, "900 K": 36}, "doping_at_that_power_factor_per_cm3": {"300 K": 4e+20, "600 K": 8e+20, "900 K": 1e+21}, "seebeck_coefficient_at_that_power_factor_microvolt_per_K": {"300 K": 116, "600 K": 141, "900 K": 168}, "gap_of_these_bands_eV": 3.36}, "structure": {"cell": {"a": 4.098, "c": 20.676}, "sites": [["Ba", "2a", 0, 0, 0], ["Sr", "4e", 0, 0, 0.1824], ["Sc", "4e", 0, 0, 0.3924], ["O", "4e", 0, 0, 0.2989], ["O", "8g", 0, 0.5, 0.0895]], "relaxed_in": "r²SCAN", "starting_structure": "a calculated one from the Open Quantum Materials Database"}, "ground_state": {"method": "r²SCAN", "program": "dft", "energy_above_hull_meV_per_atom": 55, "magnetic_order": "none"}, "notes_on_the_results": {"notes": ["The bands are r²SCAN's, corrected by a fit to HSE06's own levels at 47 k-points. Near the edges the fit misses a point that is left out of it by about 2 meV, on average.", "The bands have a gap of 3.36 eV, against a gap of 2.35 eV in r²SCAN with spin–orbit coupling.", "Within 0.3 eV of their top, the valence bands have maxima at the zone-boundary point k = (0.5, 0.5, 0) (one valley) and at the zone-boundary point k = (0.5, 0.5, 0.5) (one valley, 0.07 eV lower). Here k is in the reciprocal axes of the conventional cell. Valleys with a barrier of under 15 meV between them count as one. Where two bands cross, the interpolation can make the crossing look like a valley.", "The sums count the calculated bands' states within 1.2 eV of the band edges, with BoltzTraP2's limit on the Fermi function's argument (fd._FD_XMAX) set to 60. For the second set, our script finds the mean squared velocity at each energy in bins of 0.005 meV, on up to eight randomly shifted k-meshes.", "BoltzTraP2 interpolated the bands from 212 k-points that symmetry leaves distinct, and misses further points near the edges by about 1 meV. The crystal's lattice planes lie up to 10.3 Å apart, so each k-point near a band edge was put on a line of 12 across the zone, at right angles to those planes. As a check, the sums were repeated with lines of half as many, and with a Fourier series that is smoother from one line to the next, each time with other random shifts. That changes the given tables of Seebeck coefficients and conductivities by 5% or less, with a coefficient's size taken as at least 86 μV/K and at most 500. Any that it changes by over 5%, or doesn't give, is null, as is an axis's coefficient wherever its conductivity is. So is any mass or power factor that rests on one, or itself changes by over 10%, or whose best doping isn't settled. The values along an axis are null wherever it conducts under 2% as well as the best, since the fit's errors of a few meV can exceed the bands' own dispersion along it.", "The values without an axis are for grains of all orientations side by side. It can conduct under 5% as well along c as it does at best, so the coefficient there is of little use.", "The highest power factor is sought among the dopings of 10¹⁷ to 10²¹ per cm³ that give the coefficient the carriers' own sign, and leave the Fermi level within 0.5 eV of the gap. At 900 K it is still rising at one of those limits."]}, "run_times": {"this_property": ["r²SCAN+SOC single point with band energies, 2 runs (11 atoms, 64 k-points): 14 s (bands at 30 k-points) and 23 s (bands at 70 k-points) on 16 vCPUs (Intel Xeon).", "r²SCAN+SOC single point with band energies, 2 runs (11 atoms, 64 k-points): 22 s (bands at 9 k-points) and 25 s (bands at 6 k-points) on 4 vCPUs (Intel Xeon).", "Gaussian-process model of a hybrid's correction to the bands, 3 runs: 1 s each on 4 vCPUs (AMD EPYC), summing to 3 s.", "HSE06+SOC single point with band energies, 2 runs (11 atoms, 25 k-points, light settings): 69 s (bands at 18 k-points) and 87 s (bands at 23 k-points) on 16 vCPUs (Intel Xeon).", "r²SCAN+SOC single point with band energies (11 atoms, 64 k-points, bands at 129 k-points): 46 s on 16 vCPUs (Intel Xeon).", "BoltzTraP2, band interpolation and Boltzmann transport, 3 runs (11 atoms, 6 bands): from 8 s (117 irreducible k-points) to 10 s (212 irreducible k-points) on 4 vCPUs (AMD EPYC), summing to 27 s.", "BoltzTraP2, band interpolation and search for valleys (11 atoms, 6 bands, 89 irreducible k-points): 3 s on 4 vCPUs (AMD EPYC).", "Together these used 69 vCPU-minutes."]}}